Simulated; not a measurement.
{"formula": "Sr8CaCu4Re3O24", "space_group": "Pm-3m", "property": "Bader charges", "method": {"name": "r²SCAN+U (U = 3 eV on Cu), with Bader's analysis of the density", "program": "our DFT code", "known_error": "In our tests on over 100 crystals, our DFT code's and VASP's mean charges of an element differed by 0.01 e in the median, and by about 0.3 e at most, in perchlorates, where our DFT code's match a calculation with all the electrons."}, "notes": ["Sites are numbered by element in the order of the structure's list, and are given only where an element's atoms differ by 0.05 e or more.", "A Bader charge is not an oxidation state: in a salt it's usually smaller, and in an alloy it also counts how the atoms share the space.", "Our own script averages the atoms' charges, and gives any maximum of the density on a bond between two like atoms of a non-metal or metalloid to those atoms.", "The values leave out spin–orbit coupling.", "The remaining notes are on the crystal's structure and ground state.", "In our tests on ten oxides and oxychlorides of divalent Cu, the gap in r²SCAN with a U missed measured ones by 0.4 eV on average, and was from 1.0 too narrow to 0.4 too wide.", "r²SCAN+U can choose the wrong magnetic order, or give one to a crystal that really has none."], "structure": {"cell": {"a": 7.992}, "sites": [["Sr", "8g", 0.269, 0.269, 0.269], ["Ca", "1a", 0, 0, 0], ["Cu", "1b", 0.5, 0.5, 0.5], ["Cu", "3c", 0, 0.5, 0.5], ["Re", "3d", 0.5, 0, 0], ["O", "6e", 0.2706, 0, 0], ["O", "6f", 0.2456, 0.5, 0.5], ["O", "12h", 0.2349, 0.5, 0]], "relaxed_in": "r²SCAN+U (U = 3 eV on Cu)", "starting_structure": "a measured one from the Crystallography Open Database"}, "values": {"mean_charges_e": {"Sr": 1.65, "Ca": 1.56, "Cu": 1.28, "Re": 3.13, "O": -1.22}, "charges_of_unlike_sites_e": {"Cu1": 1.33, "Cu2": 1.27, "O1": -1.2, "O2": -1.28, "O3": -1.2}, "mean_basin_volumes_Å3": {"Sr": 16.5, "Ca": 9.9, "Cu": 8.3, "Re": 8.3, "O": 12.9}}, "ground_state": {"method": "r²SCAN+U", "program": "our DFT code", "energy_above_hull_meV_per_atom": 59, "magnetic_order": "ferrimagnetic"}, "run_times": {"this_property": ["Our DFT code, r²SCAN+U single point with Bader charges (40 atoms, 5×5×5 k-mesh, spin-polarised): 64 s on 16 vCPUs (Intel Xeon)."]}}